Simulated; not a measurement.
{"formula": "Hf2TiPd3", "space_group": "Cmmm", "property": "relaxed structure and formation energy", "method": {"name": "r²SCAN", "program": "dft", "known_error": "On alloys and other crystals with few anions or none in our tests, it missed measured formation enthalpies by 0.05 eV per atom and volumes by 1.5% on average. Its competing phases and elements may have used any of our builds. Put on one zero, their energies agreed within 0.13 meV per atom in nine of ten, but about one magnetic run in fifty ended in another state."}, "notes": ["A learned potential took the relaxation's first steps, and DFT finished it. No distortion of lower symmetry was looked for, except any that an order of spins or orbitals brings, so the crystal may be unstable against one.", "The values with spin–orbit coupling rest on a further run, with no atom moved and the spins started along c. All the others leave it out.", "The hull is built from a list of measured and predicted phases of these elements, in the same method. Most of those were relaxed by a learned potential and then loosely by DFT, which in a few left the potential's cell as it was.", "In our tests the cohesive energies of 22 transition metals missed by 0.4 eV per atom on average, and a compound carries its elements' errors in proportion.", "The states at the Fermi level are averaged over about 0.1 eV.", "A label such as Pd1 counts that element's sites, in the structure's order.", "The formation energy is relative to hcp Hf, ω-Ti (lower in r²SCAN than its usual form) and fcc Pd (ferromagnetic in r²SCAN, unlike the real metal; the moments lower that metal by about 10 meV per Pd atom).", "Our list of phases has no other structure of this formula, so none was compared.", "r²SCAN can give a metal moments that are too large, or that the real one lacks, and can choose the wrong order."], "caution": "Some of these results are doubtful; see the notes after them.", "structure": {"cell": {"a": 4.511, "b": 13.964, "c": 3.349}, "sites": [["Hf", "4i", 0, 0.3419, 0], ["Ti", "2a", 0, 0, 0], ["Pd", "2c", 0.5, 0, 0.5], ["Pd", "4j", 0, 0.1798, 0.5]], "relaxed_in": "r²SCAN", "before_relaxation": {"source": "a calculated one from the Alexandria database", "space_group": "Cmmm", "cell": {"a": 4.506, "b": 13.863, "c": 3.38}, "sites": [["Hf", "4i", 0, 0.3326, 0], ["Ti", "2a", 0, 0, 0], ["Pd", "2c", 0.5, 0, 0.5], ["Pd", "4j", 0, 0.1498, 0.5]]}}, "values": {"formation_energy_eV_per_atom": -0.579, "energy_above_hull_meV_per_atom": 85, "cohesive_energy_eV_per_atom": 5.53, "band_gap_eV": 0.0, "states_at_fermi_level_per_eV_per_atom": 0.73, "unenhanced_sommerfeld_coefficient_mJ_per_K2_per_mol_of_atoms": 1.72, "density_g_per_cm3": 11.4, "volume_Å3_per_atom": 17.58, "magnetic_order": "antiferromagnetic", "kind_of_order_is_decided_in_this_method": true, "net_moment_μB_per_formula_unit": 0.0, "formation_energy_with_spin_orbit_eV_per_atom": -0.581, "band_gap_with_spin_orbit_eV": 0.0, "states_at_fermi_level_with_spin_orbit_per_eV_per_atom": 0.73, "dimensions_of_bonding": 3, "is_polar": false, "nearest_neighbours_Å": {"Hf–Pd": 2.77, "Ti–Pd": 2.81}, "neighbours": {"Hf": "8 Pd (2 at 2.77, 2 at 2.82 and 4 at 2.83 Å), 2 Ti at 3.16 Å and 4 Hf (2 at 3.35 and 2 at 3.42 Å)", "Ti": "8 Pd (4 at 2.81 and 4 at 3.02 Å), 4 Hf at 3.16 Å and 2 Ti at 3.35 Å", "Pd1": "4 Hf at 2.77 Å and 4 Ti at 2.81 Å", "Pd2": "6 Hf (2 at 2.82 and 4 at 2.83 Å), 6 Pd (2 at 2.99, 2 at 3.35 and 2 at 3.38 Å) and 2 Ti at 3.02 Å"}, "lowest_mixture_of_other_formulas": [{"formula": "HfPd", "space_group": "Cmcm", "share_of_atoms": 0.417, "formation_energy_eV_per_atom": -0.684, "structure_is_from": "the Materials Project"}, {"formula": "Hf3Pd5", "space_group": "P4/mmm", "share_of_atoms": 0.333, "formation_energy_eV_per_atom": -0.797, "structure_is_by_analogy": true}, {"formula": "Ti2Pd", "space_group": "I4/mmm", "share_of_atoms": 0.25, "formation_energy_eV_per_atom": -0.453, "structure_is_from": "the Materials Project"}], "energy_above_that_mixture_meV_per_atom": 85}, "notes_on_the_results": {"notes": ["The crystal's relaxation moved far from the starting structure."]}, "run_times": {"relaxation_and_ground_state": ["The learned potential PET-MAD, first guess at the structure, which DFT may not use (6 atoms): 14 s on 4 vCPUs (AMD EPYC).", "r²SCAN single point, 33 runs: from 6 s (6 atoms, 336 k-points, light settings) to 57 s (6 atoms, 864 k-points, spin-polarised) on 4 vCPUs, summing to 10 min.", "r²SCAN single point, 6 runs (12 atoms, spin-polarised): from 8 s (168 k-points, light settings) to 43 s (192 k-points, light settings) on 16 vCPUs, summing to 2.4 min.", "r²SCAN relaxation, 8 runs: from 8 s (6 atoms, 864 k-points, 5 steps) to 3.3 min (12 atoms, 192 k-points, spin-polarised, 16 steps) on 16 vCPUs, summing to 7.9 min.", "r²SCAN single point with band energies (12 atoms, 400 k-points, bands at 306 k-points, spin-polarised): 58 s on 16 vCPUs (AMD EPYC).", "r²SCAN single point with density of states (12 atoms, 108 k-points, 864-point k-mesh for the density of states, spin-polarised): 19 s on 16 vCPUs (AMD EPYC).", "r²SCAN+SOC single point with density of states (12 atoms, 108 k-points, 864-point k-mesh for the density of states): 1.8 min on 16 vCPUs (AMD EPYC).", "Together these used 4.2 vCPU-hours."]}}